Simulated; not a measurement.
{"material": "amorphous SiO₂/largely crystalline HfO₂ with an oxide layer of 50% Tb and 50% Tm", "family": "dipole layers between amorphous silica and largely crystalline hafnia", "design": {"dopant": "Tb", "codopant": "Tm", "share": 50}, "added_cations_1e14_per_cm2": {"Tb": 3.63, "Tm": 3.63}, "method": "Learned potentials made this structure. NEP89 quenched the two films, and PET-MAD relaxed them, and then, with every mass set to 25 u, melted the middle of the stack at 5000 K, held it at 3200 K for 4.5 ps, cooled it to 1400 K in 9 ps and then to 100 K, and relaxed it. r²SCAN in our DFT code at 500 eV (PAW, Γ point, dipole correction) then relaxed it for up to 12 steps, towards 0.12 eV/Å. Atoms tagged 0 stayed where the potentials put them, and those tagged 2 moved as one body. The undoped stacks' and crystalline oxides' values were calculated beforehand in our DFT code, with the same PAW files. A threshold shift is the vacuum step of a blank, which is the same stack with a layer of HfO₂, less this stack's. The learned potential is poor for open 4f shells, so it melted Y in place of Tb, and only the DFT relaxation tells the two apart. There Tb is trivalent, with its 4f electrons held in the core, so their levels are left out of the gap. The learned potential is poor for open 4f shells, so it melted Lu in place of Tm, and only the DFT relaxation tells the two apart. There Tm is trivalent, with its 4f electrons held in the core, so their levels are left out of the gap.", "check_against_measurements": "This method missed its check: for six elements, differences between mean shifts were 0.32 V off, where 0.25 was allowed and predicting no change gives 0.44. That supports a large change's direction, and not its size. The other quantities are unchecked. No measured shift was compared for Tb. No measured shift was compared for Tm.", "limits": "There is no silicon channel, gate metal or fixed charge, and the layer was put at the interface by hand. The potentials have no explicit long-range electrostatics. PET-MAD's energies favour large dipoles more than r²SCAN's do, so it probably exaggerates differences between layers. The slab's free faces can set its gap. The melt's height is fixed by an assumed volume for each oxide, which the added thickness mostly repeats.", "note": "This is one small glass. Its step scatters from glass to glass by 0.6 to 1.2 V, depending on the layer, so only the mean of many is a prediction. A state's shares are as our DFT code divides it among the atoms, and another division would give other shares.", "caution": "Some of these results are doubtful; see the notes after them.", "zero_of_the_shifts": "The blank only adds HfO₂ to HfO₂, which should shift nothing, yet its vacuum step lies 0.26 ± 0.05 V from that of the stack with no layer, for an unknown cause. So the zero of these shifts is unsure by about that much, and those from the blank were mostly more negative than the measured ones.", "threshold_shift_of_all_cells_V": {"mean": -0.295, "standard_error": 0.077, "cells": 128, "mean_from_the_stack_with_no_layer": -0.03}, "r2SCAN": {"vacuum_step_hafnia_less_silica_eV": -1.383, "slab_gap_eV": 4.348, "highest_filled_state_shares": {"O": 0.93, "Si": 0.01, "Hf": 0.06, "Tb": 0.01, "Tm": 0.0}, "lowest_empty_state_shares": {"O": 0.43, "Si": 0.0, "Hf": 0.57, "Tb": 0.0, "Tm": 0.0}, "threshold_shift_V": -0.541, "largest_force_left_eV_per_angstrom": 0.117, "dopants": {"Tb": {"effective_coordination_number": 4.96, "oxygen_bond_angstrom": 2.265, "share_of_its_oxygens_on_Si": 0.7, "share_of_its_oxygens_on_Hf": 0.45}, "Tm": {"effective_coordination_number": 5.55, "oxygen_bond_angstrom": 2.238, "share_of_its_oxygens_on_Si": 0.58, "share_of_its_oxygens_on_Hf": 0.46}}, "Si_O_Si_bridges": 37, "oxygens_on_one_Si": 22, "O_O_bonds": 0}, "structure_from_the_learned_potentials": {"cell_angstrom": [10.5, 10.5, 29.0], "elements": "O O O O O Si O Si O O O O Si O Si O Si O Si O O O O Si O Si Si Si O Si O O O Si O Si Si O Si Si O O Si O O Si O Si O O O O O O O Si Si O O O O Si O O O O O O Si O O Si O O O O Hf O Hf Hf Hf Hf O O O O O O O Hf O O O O O O Hf O Hf Hf O O O O O O Hf O O O O Hf O Hf O O O Hf O Hf O O O O Hf O O O O O Hf Hf Hf O O Hf Hf O O Hf O Hf Hf Hf O Tb Tm O Tm O O Tm Tm O O Tb O O Tb O O Tb O O", "tags": "11101000101010011001111111101001000111111101001000110011101000000100001011211122222121222121112122121111212211212121222222112212221211111211211211111111111111111111", "positions_angstrom": [[7.073, 1.175, 9.653], [2.762, 7.451, 9.748], [2.749, 3.004, 11.382], [7.817, 4.798, 7.994], [9.579, 5.069, 9.957], [1.522, 1.25, 6.244], [5.402, 3.393, 7.738], [4.64, 0.647, 6.375], [3.734, 0.496, 15.297], [2.52, 8.545, 5.424], [4.17, 4.593, 9.806], [1.077, 5.396, 6.724], [5.524, 0.924, 9.464], [9.558, 6.74, 7.956], [8.636, 4.002, 6.838], [1.492, 8.073, 11.814], [2.839, 7.347, 11.369], [3.071, 0.876, 6.13], [10.462, 2.067, 8.597], [4.154, 8.274, 11.824], [2.98, 0.151, 12.258], [7.908, 6.97, 9.952], [8.771, 3.115, 11.558], [1.658, 3.306, 12.554], [9.493, 7.567, 12.12], [3.738, 9.433, 15.901], [4.335, 9.912, 11.776], [1.106, 8.886, 6.141], [1.605, 1.91, 15.901], [4.436, 5.568, 5.742], [0.708, 10.421, 5.681], [9.865, 0.875, 9.487], [4.964, 9.688, 5.741], [10.241, 6.297, 6.536], [1.336, 2.779, 5.638], [7.029, 9.886, 13.309], [4.279, 3.406, 10.938], [7.009, 6.637, 12.39], [0.388, 2.317, 16.901], [0.159, 8.659, 12.453], [1.978, 6.252, 15.708], [0.522, 2.945, 9.897], [2.011, 4.146, 6.27], [10.394, 10.112, 11.771], [1.316, 8.785, 7.768], [4.153, 4.334, 8.222], [2.254, 9.404, 16.657], [5.995, 3.208, 6.213], [0.04, 7.7, 5.758], [4.352, 5.691, 7.363], [3.089, 6.101, 12.38], [7.045, 8.763, 14.42], [7.597, 3.036, 6.107], [9.241, 5.176, 5.869], [2.619, 10.094, 9.559], [10.029, 3.87, 10.901], [7.995, 7.567, 11.495], [9.753, 3.099, 7.579], [7.576, 9.208, 11.817], [5.626, 4.54, 5.348], [3.855, 8.33, 7.663], [4.02, 8.399, 6.033], [4.667, 7.1, 5.297], [5.421, 1.825, 5.609], [1.115, 1.322, 7.789], [5.115, 10.155, 10.407], [2.792, 3.655, 7.624], [5.012, 0.698, 7.959], [2.661, 8.774, 8.685], [3.067, 4.83, 5.228], [0.946, 1.862, 12.759], [8.626, 5.834, 8.924], [3.463, 4.228, 16.08], [5.604, 3.18, 19.663], [2.223, 1.89, 23.77], [7.332, 0.86, 17.854], [3.984, 7.046, 19.76], [5.767, 5.874, 20.082], [7.472, 8.288, 23.343], [2.221, 5.702, 22.248], [0.472, 8.289, 23.346], [0.472, 3.038, 23.345], [7.473, 6.815, 21.955], [0.19, 9.159, 18.937], [0.472, 9.54, 21.761], [5.221, 5.698, 14.356], [0.473, 1.566, 21.956], [5.723, 7.143, 23.769], [0.473, 4.29, 21.763], [3.681, 2.248, 16.53], [9.22, 9.582, 23.717], [2.588, 8.495, 19.458], [9.448, 6.163, 15.818], [2.335, 0.829, 20.171], [9.221, 1.89, 23.769], [8.939, 0.884, 20.031], [3.973, 8.288, 23.346], [7.471, 1.565, 21.955], [5.918, 9.904, 18.457], [5.721, 5.702, 22.247], [0.468, 3.914, 17.332], [3.695, 8.352, 14.718], [7.882, 3.499, 18.331], [5.605, 2.626, 16.555], [2.222, 7.141, 23.772], [7.4, 5.94, 17.836], [5.721, 0.452, 22.245], [9.222, 7.141, 23.771], [5.552, 8.32, 19.582], [0.805, 6.627, 17.978], [3.97, 4.288, 21.764], [0.649, 7.362, 19.788], [7.472, 9.539, 21.759], [3.215, 5.46, 14.371], [3.97, 9.538, 21.762], [5.029, 9.22, 16.844], [2.22, 9.583, 23.72], [2.221, 0.453, 22.246], [0.472, 6.816, 21.956], [9.222, 0.453, 22.244], [5.722, 1.892, 23.77], [5.721, 4.334, 23.722], [7.649, 3.925, 15.233], [9.261, 6.601, 20.084], [7.472, 3.037, 23.346], [3.972, 1.566, 21.956], [0.459, 1.158, 18.055], [3.972, 6.814, 21.959], [7.47, 4.289, 21.762], [2.219, 4.332, 23.722], [7.411, 2.13, 19.665], [9.222, 5.702, 22.247], [7.389, 7.068, 19.481], [9.611, 9.72, 16.408], [5.71, 0.721, 20.056], [1.95, 10.192, 18.585], [3.946, 2.047, 19.777], [9.221, 4.331, 23.719], [3.134, 3.259, 18.355], [9.195, 10.316, 18.182], [5.722, 9.583, 23.719], [2.205, 5.185, 17.458], [8.83, 4.625, 16.742], [3.972, 3.037, 23.347], [5.42, 10.085, 12.992], [1.709, 0.363, 14.177], [5.726, 4.527, 18.056], [7.758, 8.88, 18.584], [5.399, 7.682, 13.654], [3.886, 0.774, 18.122], [7.668, 0.836, 13.603], [1.459, 0.788, 10.756], [7.439, 1.812, 15.721], [2.417, 3.746, 13.864], [9.404, 2.346, 16.263], [8.497, 0.93, 11.168], [0.562, 4.388, 12.039], [4.611, 2.1, 10.082], [6.827, 4.62, 13.258], [0.505, 8.934, 14.024], [5.293, 3.718, 12.124], [0.24, 7.841, 16.024], [2.196, 6.001, 20.142], [3.99, 6.016, 18.066]]}, "structure_after_r2SCAN": {"cell_angstrom": [10.5, 10.5, 29.0], "elements": "O O O O O Si O Si O O O O Si O Si O Si O Si O O O O Si O Si Si Si O Si O O O Si O Si Si O Si Si O O Si O O Si O Si O O O O O O O Si Si O O O O Si O O O O O O Si O O Si O O O O Hf O Hf Hf Hf Hf O O O O O O O Hf O O O O O O Hf O Hf Hf O O O O O O Hf O O O O Hf O Hf O O O Hf O Hf O O O O Hf O O O O O Hf Hf Hf O O Hf Hf O O Hf O Hf Hf Hf O Tb Tm O Tm O O Tm Tm O O Tb O O Tb O O Tb O O", "tags": "11101000101010011001111111101001000111111101001000110011101000000100001011211122222121222121112122121111212211212121222222112212221211111211211211111111111111111111", "positions_angstrom": [[6.994, 1.207, 9.733], [2.772, 7.402, 9.673], [2.64, 2.936, 11.334], [7.817, 4.798, 7.994], [9.532, 5.113, 10.018], [1.522, 1.25, 6.244], [5.402, 3.393, 7.738], [4.64, 0.647, 6.375], [3.386, 0.025, 15.026], [2.52, 8.545, 5.424], [4.14, 4.555, 9.813], [1.077, 5.396, 6.724], [5.46, 0.898, 9.484], [9.558, 6.74, 7.956], [8.636, 4.002, 6.838], [1.421, 7.737, 11.701], [2.847, 7.164, 11.282], [3.071, 0.876, 6.13], [10.462, 2.067, 8.597], [4.093, 8.168, 11.759], [2.88, 0.023, 12.206], [7.772, 6.943, 9.811], [8.692, 3.12, 11.549], [1.569, 3.227, 12.538], [9.398, 7.432, 11.892], [3.456, 8.97, 15.612], [4.249, 9.805, 11.746], [1.106, 8.886, 6.141], [1.4, 1.618, 15.668], [4.436, 5.568, 5.742], [0.708, 10.421, 5.681], [9.874, 0.856, 9.473], [4.964, 9.688, 5.741], [10.241, 6.297, 6.536], [1.336, 2.779, 5.638], [6.956, 9.713, 13.166], [4.181, 3.336, 10.914], [6.936, 6.491, 12.244], [0.188, 1.954, 16.7], [0.119, 8.409, 12.29], [1.806, 5.864, 15.61], [0.448, 2.975, 9.892], [2.011, 4.146, 6.27], [10.491, 9.961, 11.778], [1.316, 8.785, 7.768], [4.153, 4.334, 8.222], [2.015, 8.892, 16.404], [5.995, 3.208, 6.213], [0.04, 7.7, 5.758], [4.352, 5.691, 7.363], [3.18, 5.907, 12.261], [7.026, 8.603, 14.284], [7.597, 3.036, 6.107], [9.241, 5.176, 5.869], [2.653, 10.083, 9.546], [9.969, 3.878, 10.919], [7.879, 7.462, 11.357], [9.753, 3.099, 7.579], [7.476, 9.083, 11.676], [5.626, 4.54, 5.348], [3.855, 8.33, 7.663], [4.02, 8.399, 6.033], [4.667, 7.1, 5.297], [5.421, 1.825, 5.609], [1.115, 1.322, 7.789], [5.086, 10.117, 10.422], [2.792, 3.655, 7.624], [5.012, 0.698, 7.959], [2.661, 8.774, 8.685], [3.067, 4.83, 5.228], [0.787, 1.807, 12.636], [8.626, 5.834, 8.924], [3.515, 3.942, 15.992], [5.37, 2.692, 19.182], [1.991, 1.267, 23.403], [7.122, 0.421, 17.553], [3.776, 6.652, 19.491], [5.535, 5.399, 19.758], [7.241, 7.664, 22.976], [1.989, 5.078, 21.881], [0.24, 7.665, 22.979], [0.241, 2.414, 22.978], [7.241, 6.191, 21.588], [-0.06, 8.664, 18.564], [0.24, 8.916, 21.394], [5.253, 5.508, 14.303], [0.241, 0.943, 21.589], [5.492, 6.519, 23.402], [0.241, 3.666, 21.396], [3.45, 1.841, 16.238], [8.988, 8.958, 23.35], [2.307, 8.023, 19.171], [9.236, 5.725, 15.421], [2.119, 0.323, 19.852], [8.99, 1.267, 23.402], [8.714, 0.402, 19.705], [3.741, 7.664, 22.98], [7.24, 0.942, 21.588], [5.724, 9.455, 18.106], [5.49, 5.078, 21.88], [0.266, 3.523, 17.186], [3.501, 7.781, 14.516], [7.729, 3.024, 18.031], [5.376, 2.103, 16.249], [1.99, 6.518, 23.405], [7.194, 5.495, 17.525], [5.49, -0.171, 21.878], [8.99, 6.517, 23.404], [5.341, 7.88, 19.238], [0.462, 6.138, 17.718], [3.738, 3.664, 21.397], [0.405, 6.901, 19.496], [7.24, 8.915, 21.393], [3.224, 5.316, 14.342], [3.738, 8.914, 21.395], [4.799, 8.814, 16.505], [1.988, 8.959, 23.353], [1.99, -0.171, 21.879], [0.241, 6.192, 21.59], [8.99, -0.171, 21.877], [5.49, 1.268, 23.403], [5.49, 3.71, 23.355], [7.387, 3.577, 15.125], [9.012, 6.124, 19.771], [7.24, 2.414, 22.979], [3.741, 0.942, 21.59], [0.242, 0.735, 17.783], [3.74, 6.191, 21.592], [7.238, 3.665, 21.396], [1.987, 3.709, 23.356], [7.19, 1.701, 19.351], [8.991, 5.078, 21.88], [7.147, 6.602, 19.165], [9.433, 9.429, 16.071], [5.47, 0.227, 19.721], [1.699, 9.733, 18.267], [3.714, 1.593, 19.466], [8.99, 3.707, 23.352], [2.857, 2.814, 18.076], [8.967, 9.86, 17.871], [5.491, 8.96, 23.352], [2.006, 4.786, 17.339], [8.683, 4.26, 16.52], [3.74, 2.414, 22.98], [5.331, 9.92, 12.981], [1.332, 0.096, 13.968], [5.443, 4.105, 17.557], [7.538, 8.402, 18.218], [5.381, 7.463, 13.529], [3.619, 0.364, 17.788], [7.618, 0.659, 13.405], [1.475, 0.803, 10.689], [7.287, 1.451, 15.528], [2.401, 3.591, 13.819], [9.265, 2.027, 15.954], [8.493, 0.893, 11.16], [0.496, 4.356, 12.078], [4.459, 2.034, 10.026], [6.842, 4.423, 13.148], [0.389, 8.557, 13.877], [5.225, 3.536, 12.095], [0.009, 7.427, 15.795], [1.977, 5.473, 19.746], [3.808, 5.691, 17.794]]}, "notes_on_the_results": {"known_limit": "Where our DFT code holds a lanthanide's 4f shell in the core, it uses pslibrary's PAW files with an added f projector. That projector was set by agreement with VASP, so a repeat in VASP isn't wholly independent. "}, "run_times": ["melt and quench of 2 cells with the learned potential PET-MAD, 64 runs (164 atoms): 1,967 to 5,433 s each on 4 vCPUs (AMD EPYC, Intel Xeon).", "r²SCAN relaxation in our DFT code, 128 runs (164 atoms): 155 to 978 s each on 16 vCPUs (AMD EPYC, Intel Xeon).", "HSE06 single point in our DFT code, 4 runs (164 atoms): 608 to 1,750 s each on 16 vCPUs (AMD EPYC, Intel Xeon)."]}